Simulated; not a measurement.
{"series": "W in place of Al at the grain boundaries of NiAl (CsCl type)", "what_changes": "the boundary", "about": "These values are gathered from the members' own records, and the series may have further members that aren't given here. A pair of members is compared in the methods that have both. The methods disagree on it if two put it in opposite orders, each by more than any stated margin, and it's otherwise too close to tell if one is within that margin. Signs are counted likewise. A percentage is null where the mean size is within the margin. Agreement between methods doesn't show that they're right.", "quantities": [{"quantity": "segregation energy, in eV: the guest's lowest form at the boundary less its lowest in the bulk, so negative where it's bound", "methods_and_checks": ["r²SCAN relaxations, from a learned potential's search, with the other methods as single points on those structures, scaled to their own lattices. They're at 0 K, with one guest in a small periodic cell. A guest is kept to its named sort of site, in the bulk too, though it may prefer another. In our tests on 6 cases in conducting compounds, twice the area moved the lowest segregation energy by 0.03 eV on average (3% of the mean size, and at most 0.05 eV), and the change in the work of separation by 0.02 eV on average (2% of the mean size, and at most 0.03 eV). Harder searches on other potentials found a form over 0.05 eV lower, in the bulk or at the boundary, in 1 of 20 random cases, and on the faces in 1 of 20. The wider cells were of NiAl, RuAl and TiN, the searches were in those, ZrN and TaN, and neither had a silicide or an antisite. Too few measurements could be compared to pass or fail our segregation energies in conducting compounds. Against the only one, a loosely measured free energy in NiAl, r²SCAN bound the guest too strongly, by 438% of the measured size."], "members": [{"member": "Σ3 (112)[1-10] symmetric tilt boundary", "r²SCAN": -0.15, "PBEsol": -0.13, "RPBE": -0.11}, {"member": "Σ3 (111)[1-10] symmetric tilt boundary", "r²SCAN": -0.71, "PBEsol": -0.67, "RPBE": -0.57}, {"member": "Σ7 (321)[-111] symmetric tilt boundary", "r²SCAN": -0.44, "PBEsol": -0.39, "RPBE": -0.31}, {"member": "Σ5 (210)[001] symmetric tilt boundary", "r²SCAN": -0.93, "PBEsol": -0.82, "RPBE": -0.75}, {"member": "Σ9 (221)[1-10] symmetric tilt boundary", "r²SCAN": -0.78, "PBEsol": -0.7, "RPBE": -0.64}, {"member": "Σ5 (310)[001] symmetric tilt boundary", "r²SCAN": -0.41, "PBEsol": -0.36, "RPBE": -0.3}], "agreement": {"margin": 0.05, "all methods": {"on_each_member's_sign": {"agree": 6, "disagree": 0}, "on_each_pair's_order": {"agree": 13, "disagree": 0, "too_close_to_tell": 2}}, "PBEsol against r²SCAN": {"on_each_member's_sign": {"agree": 6, "disagree": 0}, "on_each_pair's_order": {"agree": 13, "disagree": 0, "too_close_to_tell": 2}, "mean_difference": 0.0583, "mean_absolute_difference_as_percent_of_the_mean_size": 10.2, "mean_absolute_difference_in_changes_between_members_as_percent_of_their_mean_size": 10.8}, "RPBE against r²SCAN": {"on_each_member's_sign": {"agree": 6, "disagree": 0}, "on_each_pair's_order": {"agree": 14, "disagree": 0, "too_close_to_tell": 1}, "mean_difference": 0.123, "mean_absolute_difference_as_percent_of_the_mean_size": 21.6, "mean_absolute_difference_in_changes_between_members_as_percent_of_their_mean_size": 15.2}}}, {"quantity": "change in the ideal work of separation, in eV for each guest, when the boundary is parted into two free faces, with the guest in its lowest form on or just under either face", "methods_and_checks": ["r²SCAN relaxations, from a learned potential's search, with the other methods as single points on those structures, scaled to their own lattices. They're at 0 K, with one guest in a small periodic cell. A guest is kept to its named sort of site, in the bulk too, though it may prefer another. In our tests on 6 cases in conducting compounds, twice the area moved the lowest segregation energy by 0.03 eV on average (3% of the mean size, and at most 0.05 eV), and the change in the work of separation by 0.02 eV on average (2% of the mean size, and at most 0.03 eV). Harder searches on other potentials found a form over 0.05 eV lower, in the bulk or at the boundary, in 1 of 20 random cases, and on the faces in 1 of 20. The wider cells were of NiAl, RuAl and TiN, the searches were in those, ZrN and TaN, and neither had a silicide or an antisite. Too few measurements could be compared to pass or fail our changes to cohesion in conducting compounds. r²SCAN had the right sign for 0 of 2 guests that mechanical tests find to strengthen NiAl's boundaries, or for 2 of 2 with the guest left where the cut finds it. No other compound was checked."], "members": [{"member": "Σ3 (112)[1-10] symmetric tilt boundary", "r²SCAN": -0.31, "PBEsol": -0.26, "RPBE": -0.22}, {"member": "Σ3 (111)[1-10] symmetric tilt boundary", "note": "So its faces are metastable, and the value of a guest that disturbs them is unsure by up to about 0.7 eV.", "r²SCAN": 0.06, "PBEsol": 0.08, "RPBE": 0.01}, {"member": "Σ7 (321)[-111] symmetric tilt boundary", "r²SCAN": 0.09, "PBEsol": 0.1, "RPBE": 0.07}, {"member": "Σ5 (210)[001] symmetric tilt boundary", "note": "In r²SCAN, on the faces, the cell without the guest is magnetic, which may be an artefact.", "r²SCAN": 0.51, "PBEsol": 0.44, "RPBE": 0.42}, {"member": "Σ9 (221)[1-10] symmetric tilt boundary", "r²SCAN": 0.1, "PBEsol": 0.1, "RPBE": 0.12}, {"member": "Σ5 (310)[001] symmetric tilt boundary", "note": "In r²SCAN, on the faces, the cell without the guest is magnetic, which may be an artefact.", "r²SCAN": -0.01, "PBEsol": -0.04, "RPBE": -0.07}], "agreement": {"margin": 0.05, "all methods": {"on_each_member's_sign": {"agree": 4, "disagree": 0, "too_close_to_tell": 2}, "on_each_pair's_order": {"agree": 12, "disagree": 0, "too_close_to_tell": 3}}, "PBEsol against r²SCAN": {"on_each_member's_sign": {"agree": 5, "disagree": 0, "too_close_to_tell": 1}, "on_each_pair's_order": {"agree": 12, "disagree": 0, "too_close_to_tell": 3}, "mean_difference": -0.00333, "mean_absolute_difference_as_percent_of_the_mean_size": 16.7, "mean_absolute_difference_in_changes_between_members_as_percent_of_their_mean_size": 17.0}, "RPBE against r²SCAN": {"on_each_member's_sign": {"agree": 4, "disagree": 0, "too_close_to_tell": 2}, "on_each_pair's_order": {"agree": 12, "disagree": 0, "too_close_to_tell": 3}, "mean_difference": -0.0183, "mean_absolute_difference_as_percent_of_the_mean_size": 30.6, "mean_absolute_difference_in_changes_between_members_as_percent_of_their_mean_size": 26.2}}}]}